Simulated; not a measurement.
{"formula": "Ba4LaZr3O12", "space_group": "Im-3m", "property": "optical response and colour of a metal", "method": {"name": "r²SCAN", "program": "dft", "known_error": "In our tests on 21 metals, its reflectance near 633 nm missed the measured one by 4 percentage points in the median, but by 19 to 28 in copper, TiN and AuAl₂, and in an earlier test by 38 in VN."}, "notes": ["The spectrum is that of independent particles, without local fields or spin–orbit coupling. The free electrons' damping isn't calculated, but taken as 0.1 eV. The transitions between bands are smeared by 0.1 eV, and their lifetimes, which would smooth peaks and dips, are left out.", "A reflectance is a flat surface's at normal incidence, and the colour is that of its mirror reflection in daylight. They and ε are means over polarisations. The film is free-standing and has that mean ε, and the sunlight is AM1.5G. The sphere is far smaller than the wavelength, and a value for a range is a mean over photon energy.", "These are the figures of the magnetic order that is given, and can change much with that order. The plasma energy and colour can be far off if the moments are false. r²SCAN misplaces the f levels of La, so the transitions from or to them are unreliable.", "The lowest plasmon is taken as the first energy at which ε₁ rises through zero with an ε₂ under 2, or under 5 if that zero is sharp. The strongest peak of energy loss can lie far higher.", "The remaining notes are on the crystal's structure and ground state.", "Without a U, r²SCAN can turn an insulating oxide or halide with moments into a metal.", "r²SCAN can give a metal moments that are too large, or that the real one lacks, and can choose the wrong order."], "caution": "The crystal's structure or ground state is in some doubt; see the notes after the results.", "structure": {"cell": {"a": 8.61}, "sites": [["Ba", "8c", 0.25, 0.25, 0.25], ["La", "2a", 0, 0, 0], ["Zr", "6b", 0, 0.5, 0.5], ["O", "12d", 0.25, 0, 0.5], ["O", "12e", 0.2651, 0, 0]], "relaxed_in": "r²SCAN", "starting_structure": "a calculated one from the Alexandria database"}, "values": {"unscreened_plasma_energy_of_free_electrons_eV": 2.08, "lowest_plasmon_eV": 1.11, "interband_onset_eV": null, "width_of_clear_window_above_plasmon_eV": 3.83, "reflectance_percent": {"450 nm": 10, "550 nm": 9, "633 nm": 7, "650 nm": 7}, "permittivity_at_633_nm": {"ε1": 3.0, "ε2": 0.13}, "interband_ε2": {"0.5 eV": 2.7, "0.75 eV": 0.6, "1 eV": 0.38, "1.25 eV": 0.2, "1.5 eV": 0.14, "2 eV": 0.07, "3 eV": 0.04, "5 eV": 1.2}, "colour_CIELAB": {"L*": 36, "a*": -3, "b*": -5, "C*": 6}, "sunlight_absorbed_by_an_opaque_piece_percent": 82, "daylight_through_a_10_nm_film_percent": 97, "absorption_of_a_small_sphere_in_water_um2_per_um3": {"400 to 700 nm": 0.67, "700 to 1350 nm": 4.5}, "mean_interband_ε2_from_800_to_2500_nm": 0.57}, "ground_state": {"method": "r²SCAN", "program": "dft", "energy_above_hull_meV_per_atom": 102, "magnetic_order": "ferromagnetic", "kind_of_order_is_decided_in_this_method": false}, "notes_on_the_results": {"notes": ["With the transitions between bands, the lowest plasmon lies at 1.11 eV, where the mean ε₁ rises through zero and ε₂, with the free electrons' part, is 0.63.", "Up to 8 eV, the mean ε₂ of the transitions between bands has local peaks of 0.21 at 2.6 eV and 6.6 at 6.9 eV. It is already over 1 at 0.3 eV, the lowest energy that is looked at, so no onset is given. But it falls under 1 higher up. Counting only energies below 5 eV, it stays there longest from 0.66 eV, and that stretch ends at 4.95 eV. It stays under 1 from the plasmon up to 4.95 eV, which is a clear window of 3.83 eV.", "Between 0.5 and 5 eV, a small sphere of it in water absorbs with its most prominent peak at 0.82 eV, where its cross-section for each volume is 68 μm² per μm³ and ε is −3.5 + 1.3i. The sphere's plasmon needs ε₁ near −3.5 and a small ε₂.", "The remaining notes are on the crystal's structure and ground state.", "The magnetic order is undecided, since a rougher run with opposed spins, which are slight within the atomic spheres, ended near or below parallel spins and wasn't followed up.", "The ground state's Fermi level lies about 0.2 eV below a gap of about 3.8 eV, with 1 hole between them for every 20 atoms. A functional without exact exchange, or a high symmetry, can spread out a carrier that the real crystal traps."]}, "run_times": {"this_property": ["r²SCAN single point with independent-particle optics (20 atoms, 7×7×7 k-mesh, 223 bands, k·p interpolation between the k-points, spin-polarised): 67 s on 16 vCPUs (Intel Xeon)."]}}